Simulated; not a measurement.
{"formula": "CdAl2S4", "space_group": "Fd-3m", "property": "refractive index and optical absorption", "method": {"name": "r²SCAN by independent particles, moved to HSE06's gap, without excitons, local fields, phonons or spin–orbit coupling", "program": "dft", "known_error": "In our tests on 54 crystals with direct gaps over 1.2 eV, it missed the refractive index measured below the gap by 3% on average, while Abbe numbers were about a quarter too high, and absorption near the edge was often only half the measured."}, "notes": ["The onsets share the error of HSE06's gap. In our tests on 150 semiconductors to which it gave 1 to 4 eV, HSE06 missed the measured gap by 0.3 eV on average, and was up to about 1 eV too narrow in ionic ones.", "The remaining notes are on the crystal's structure and ground state.", "A real form can lie above another if it is made at high pressure or temperature. DFT can also misrank two forms, as r²SCAN puts rutile above anatase, and hcp Co above bcc.", "The gap in r²SCAN is typically 20 to 30% too narrow, by our tests."], "caution": "The crystal's structure or ground state is in some doubt; see the notes after the results.", "structure": {"origin_choice": 2, "cell": {"a": 10.3}, "sites": [["Cd", "8a", 0.125, 0.125, 0.125], ["Al", "16d", 0.5, 0.5, 0.5], ["S", "32e", 0.2643, 0.2643, 0.2643]], "relaxed_in": "r²SCAN", "starting_structure": "a calculated one from the Materials Project"}, "values": {"refractive_index_at_long_wavelengths": 2.38, "electronic_permittivity": 5.68, "refractive_index_at_589_nm": 2.48, "abbe_number": 20, "onset_of_direct_absorption_at_1_per_μm_eV": 3.64, "onset_above_band_gap_eV": 0.11, "onset_of_direct_absorption_at_10_per_μm_eV": 4.54, "direct_absorption_at_589_nm_per_μm": 0, "efficiency_of_an_ideal_solar_cell_0.5_μm_thick_by_direct_absorption_percent": 0.8}, "ground_state": {"method": "r²SCAN", "program": "dft", "energy_above_hull_meV_per_atom": 23, "magnetic_order": "none"}, "notes_on_the_results": {"notes": ["Every transition is moved up by 0.52 eV, which makes the least direct gap 3.54 eV, as in HSE06. That is also its band gap.", "The transition across r²SCAN's least direct gap, at Γ, is weak: its Kane energy 2|p|²/m is 0.36 eV, as a mean over polarisations. Several states lie at each end, and the Kane energy is summed over those at one end. The first transition at that point whose mean Kane energy is 1 eV or more lies 0.12 eV higher.", "Up to 11 eV, the mean ε₂, smoothed by 0.1 eV, has peaks of 13 at 7.3 eV and 10 at 8.5 eV.", "The remaining notes are on the crystal's structure and ground state.", "The crystal lies 23 meV per atom above another structure of this formula, a measured one (COD 1537364) in space group I-4."]}, "run_times": {"this_property": ["HSE06 single point with band energies (14 atoms, 3×3×3 k-mesh, bands at 3 k-points): 16 s on 16 vCPUs (Intel Xeon).", "r²SCAN single point with independent-particle optics (14 atoms, 4×4×4 k-mesh, 104 bands, k·p interpolation between the k-points): 23 s on 4 vCPUs (AMD EPYC).", "r²SCAN single point with independent-particle optics (14 atoms, 4×4×4 k-mesh, 1 k-point for the optics, 26 empty bands): 8 s on 4 vCPUs (AMD EPYC).", "Together these used 6.3 vCPU-minutes."]}}